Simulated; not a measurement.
{"formula": "HfAuZn2", "space_group": "P4/mmm", "property": "optical response and colour of a metal", "method": {"name": "r²SCAN", "program": "our DFT code", "known_error": "In our tests on 21 metals, its reflectance near 633 nm missed the measured one by 4 percentage points in the median, but by 19 to 28 in copper, TiN and AuAl₂, and in an earlier test by 38 in VN."}, "notes": ["The spectrum is that of independent particles, without local fields or spin–orbit coupling. The free electrons' damping isn't calculated, but taken as 0.1 eV. The transitions between bands are smeared by 0.1 eV, and their lifetimes, which would smooth peaks and dips, are left out.", "A reflectance is a flat surface's at normal incidence, and the colour is that of its mirror reflection in daylight. They and ε are means over polarisations. The film is free-standing and has that mean ε, and the sunlight is AM1.5G. The sphere is far smaller than the wavelength, and a value for a range is a mean over photon energy.", "r²SCAN puts the filled d bands of Au too high, so any transitions from them begin too low, in a true metal by some tenths of an eV.", "The lowest plasmon is taken as the first energy at which ε₁ rises through zero with an ε₂ under 2, or under 5 if that zero is sharp. The strongest peak of energy loss can lie far higher. Over 8 eV ε₁ often grazes zero, so the plasmon can be many eV wide, and another zero could have counted. Its energy hasn't been tested against measurement."], "structure": {"cell": {"a": 4.017, "c": 4.194}, "sites": [["Hf", "1a", 0, 0, 0], ["Au", "1c", 0.5, 0.5, 0], ["Zn", "2e", 0, 0.5, 0.5]], "relaxed_in": "r²SCAN", "starting_structure": "a calculated one from the Alexandria database"}, "values": {"unscreened_plasma_energy_of_free_electrons_eV": 6.35, "least_unscreened_plasma_energy_over_polarisations_eV": 4.71, "polarisation_of_plasmon_and_onset": "across c", "lowest_plasmon_eV": 14.13, "interband_onset_eV": null, "reflectance_percent": {"450 nm": 42, "550 nm": 51, "633 nm": 60, "650 nm": 62}, "permittivity_at_633_nm": {"ε1": -7.9, "ε2": 9.7}, "interband_ε2": {"0.5 eV": 44, "0.75 eV": 34, "1 eV": 24, "1.25 eV": 20, "1.5 eV": 16, "2 eV": 8.9, "3 eV": 8.6, "5 eV": 11}, "plasmonic_quality_−ε1/ε2_at_633_nm": 0.81, "colour_CIELAB": {"L*": 77, "a*": 4, "b*": 11, "C*": 11}, "sunlight_absorbed_by_an_opaque_piece_percent": 36, "daylight_through_a_10_nm_film_percent": 45, "width_of_hyperbolic_range_eV": 0.0, "absorption_of_a_small_sphere_in_water_um2_per_um3": {"400 to 700 nm": 24, "700 to 1350 nm": 5.3}, "mean_interband_ε2_from_800_to_2500_nm": 26}, "ground_state": {"method": "r²SCAN", "program": "our DFT code", "energy_above_hull_meV_per_atom": 109, "magnetic_order": "none"}, "repeats": [{"of": "a metal's optical spectrum", "report": ["Where the record gives no value, any figure that this repeat has for it isn't a value either.", "Optical spectrum by independent particles, in VASP with r²SCAN, on the structure that r²SCAN relaxed in our DFT code, without local fields or spin–orbit coupling. It takes from our DFT code what the highest bands add to ε₁. The free electrons' damping isn't calculated, but taken as 0.1 eV. VASP smears the transitions by 0.19 eV, against 0.1 in our DFT code, so more of the lowest ones' absorption can show at 0.5 eV.", "The free electrons' plasma energy is 6.15 eV (6.8 across c and 4.7 along c). The plasmon is given for light polarised across c, where the crystal conducts best. That polarisation's ε₁ first rises through zero at 3.13 eV, but with an ε₂ of 7.0 that is too damped to count as a plasmon. The lowest zero that is sharp, or has little loss, is the plasmon at 14.32 eV.", "The transitions between bands give a mean ε₂ of 46 at 0.5 eV, 24 at 1 eV, 9.0 at 2 eV, 8.5 at 3 eV and 11 at 5 eV. Up to 8 eV, it has a peak of 12 at 4.4 eV. For light polarised across c, their ε₂ is already over 1 at 0.3 eV, the lowest energy that is looked at, so no onset is given. A clear window, in which it stays under 1 just above the plasmon, is looked for only where the plasmon lies under 5 eV.", "At 633 nm (1.96 eV) the mean ε is −7.6 + 9.9i, so that −ε₁/ε₂ is 0.76, and a flat surface reflects 60%, as a mean over polarisations. By axis, ε is −11 + 11i across c and −0.55 + 8.0i along c. By axis it reflects 69% across c and 40% along c, a contrast of 29 points.", "It reflects 41% at 450 nm, 50% at 550 nm and 61% at 650 nm. In daylight that is a lightness L* of 77, with a* = 4 (red is positive and green negative) and b* = 11 (yellow is positive and blue negative), for a chroma of 11.", "An opaque piece absorbs 36% of sunlight (AM1.5G), and a free film 10 nm thick, with its ε averaged over directions, would pass 44% of daylight.", "A sphere of it in water, far smaller than the wavelength, has a cross-section for absorption, in μm² for each μm³, of 24 from 400 to 700 nm and 5.5 from 700 to 1350 nm, as means over photon energy. It has no strong, clear peak between 0.5 and 5 eV. The sphere's plasmon needs ε₁ near −3.5 and a small ε₂.", "From 800 to 2500 nm the transitions between bands give a mean ε₂ of 26. Within that range their ε₂ is 46 at 0.5 eV, 33 at 0.75 eV, 24 at 1 eV, 20 at 1.25 eV and 15 at 1.5 eV.", "From 2.00 eV to 3.13 eV, ε₁ is negative for one polarisation and positive for another, and that is the widest of several such stretches. But to count as hyperbolic it has to be larger in size than ε₂ in both, and no such range is 0.05 eV wide. Within that stretch it comes nearest at 2.34 eV, where ε is −5.6 + 8.3i across c and 4.7 + 6.8i along c.", "These values are from the mean of the spectra on several k-meshes, whose plasma energies are 6.1, 6.1 and 6.2 eV."]}], "notes_on_the_results": {"notes": ["The free electrons' plasma energy is 6.35 eV (7.0 across c and 4.7 along c). The plasmon is given for light polarised across c, where the crystal conducts best. That polarisation's ε₁ first rises through zero at 3.17 eV, but with an ε₂ of 7.1 that is too damped to count as a plasmon. The lowest zero that is sharp, or has little loss, is the plasmon at 14.13 eV.", "Up to 8 eV, the mean ε₂ of the transitions between bands has a local peak of 12 at 5.3 eV. For light polarised across c, the ε₂ of the transitions between bands is already over 1 at 0.3 eV, the lowest energy that is looked at, so no onset is given. A clear window, in which it stays under 1 just above the plasmon, is looked for only where the plasmon lies under 5 eV.", "At 633 nm, by axis, ε is −12 + 11i across c and −0.23 + 7.7i along c. Depending on the polarisation, it reflects 71% across c and 39% along c, a contrast of 32 points.", "The absorption of a small sphere of it in water has no strong, clear peak between 0.5 and 5 eV. The sphere's plasmon needs ε₁ near −3.5 and a small ε₂.", "From 1.98 eV to 3.17 eV, ε₁ is negative for one polarisation and positive for another, and that is the widest of several such stretches. But to count as hyperbolic it has to be larger in size than ε₂ in both, and no such range is 0.05 eV wide. Within that stretch it comes nearest at 2.33 eV, where ε is −5.9 + 8.0i across c and 5.1 + 6.7i along c."]}, "run_times": {"this_property": ["Our DFT code, r²SCAN single point with independent-particle optics (4 atoms, 864 k-points, 63 bands, k·p interpolation between the k-points): 77 s on 4 vCPUs (Intel Xeon)."]}}